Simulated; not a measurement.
{"formula": "Ca2Ir2ZnIn3", "space_group": "Cm", "property": "Bader charges", "method": {"name": "r²SCAN, with Bader's analysis of the density", "program": "our DFT code", "known_error": "In our tests on over 100 crystals, our DFT code's and VASP's mean charges of an element differed by 0.01 e in the median, and by about 0.3 e at most, in perchlorates, where our DFT code's match a calculation with all the electrons."}, "notes": ["Sites are numbered by element in the order of the structure's list, and are given only where an element's atoms differ by 0.05 e or more.", "A Bader charge is not an oxidation state: in a salt it's usually smaller, and in an alloy it also counts how the atoms share the space.", "Our own script averages the atoms' charges, and gives any maximum of the density on a bond between two like atoms of a non-metal or metalloid to those atoms.", "Electrons between the atoms, as in an electride, count as an atom's unless the density has a maximum there.", "The values leave out spin–orbit coupling."], "values": {"mean_charges_e": {"Ca": 1.39, "Ir": -1.58, "Zn": 0.03, "In": 0.12}, "charges_of_unlike_sites_e": {"In1": 0.15, "In2": 0.07, "In3": 0.14}, "mean_basin_volumes_Å3": {"Ca": 14.1, "Ir": 27.4, "Zn": 18.2, "In": 23.7}}, "structure": {"cell": {"a": 10.454, "b": 4.206, "c": 7.843, "beta": 90.14}, "sites": [["Ca", "2a", 0, 0, 0], ["Ca", "2a", 0.1296, 0, 0.5238], ["Ir", "2a", 0.2791, 0, 1.001], ["Ir", "2a", 0.8427, 0, 0.511], ["Zn", "2a", 0.7247, 0, 0.8135], ["In", "2a", 0.4153, 0, 0.3063], ["In", "2a", 0.4157, 0, 0.7079], ["In", "2a", 0.7068, 0, 0.2031]], "relaxed_in": "r²SCAN", "starting_structure": "a calculated one from the Open Quantum Materials Database"}, "ground_state": {"method": "r²SCAN", "program": "our DFT code", "energy_above_hull_meV_per_atom": 39, "magnetic_order": "none"}, "run_times": {"this_property": ["Our DFT code, r²SCAN single point with Bader charges (8 atoms, 540 k-points): 12 s on 16 vCPUs (AMD EPYC)."]}}